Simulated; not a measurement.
{"formula": "BaSrAl4O8", "space_group": "Imm2", "property": "band gap under pressure", "method": {"name": "r²SCAN, from cells of slightly less and more volume with the shape and atoms relaxed, at 0 K", "program": "dft", "known_error": "In our tests of r²SCAN on nine mostly stiff crystals without moments, the gap's dE/d ln V was on average 1.0 eV from the measured one and its dE/dP 7 meV per GPa, though a soft crystal's error per GPa can be many times that."}, "notes": ["The remaining notes are on the crystal's structure and ground state.", "The gap in r²SCAN is typically 20 to 30% too narrow, by our tests."], "values": {"gap_slope_with_pressure_meV_per_GPa": 64.6, "gap_slope_with_log_volume_eV": -5.83, "least_direct_gap_slope_with_log_volume_eV": -5.07, "hydrostatic_bulk_modulus_GPa": 90.2}, "structure": {"cell": {"a": 8.35, "b": 9.113, "c": 5.086}, "sites": [["Ba", "2a", 0, 0, 0], ["Sr", "2b", 0, 0.5, 0.45], ["Al", "8e", 0.203, 0.3329, 0.9679], ["O", "4c", 0.2134, 0, 0.5761], ["O", "4d", 0, 0.3289, 0.052], ["O", "8e", 0.217, 0.3227, 0.623]], "relaxed_in": "r²SCAN", "starting_structure": "a calculated one, made by putting other elements into a structure from the Materials Project or the Crystallography Open Database and relaxing it with the learned potential PET-OMat"}, "ground_state": {"method": "r²SCAN", "program": "dft", "energy_above_hull_meV_per_atom": 0, "band_gap_eV": 5.13, "magnetic_order": "none"}, "notes_on_the_results": {"notes": ["With 2% less and more volume (steps of 0.02 in ln V), and the shape and atoms relaxed, the pressure changes by +1.89 and −1.72 GPa, which is a bulk modulus of 90.2 GPa. Each 1% of volume changes a by 0.41%, b by 0.23% and c by 0.36%.", "The r²SCAN gap changes by +117 meV when squeezed and by −117 meV when stretched, so dE/d ln V is −5.83 eV and dE/dP is 64.6 meV per GPa.", "The least direct gap changes by +102 meV when squeezed and by −101 meV when stretched, so its dE/d ln V is −5.07 eV and its dE/dP is 56.2 meV per GPa."]}, "run_times": {"this_property": ["r²SCAN relaxation in a fixed cell, 6 runs (14 atoms, 256 k-points): from 9 s (1 step) to 23 s (5 steps) on 16 vCPUs (AMD EPYC), summing to 1.7 min.", "r²SCAN single point with band energies, 3 runs (14 atoms, 45 k-points, bands at 35 k-points): 11 to 15 s each on 4 vCPUs (AMD EPYC), summing to 40 s.", "Together these used 30 vCPU-minutes."]}}